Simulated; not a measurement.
{"formula": "Mg2HfAl5", "space_group": "I4/mmm", "property": "orbital make-up of the electronic states", "method": {"name": "r²SCAN, with Löwdin's projections of the states", "program": "our DFT code", "known_error": "In our tests on 61 crystals, our DFT code and VASP agreed within 0.05 eV on a centre and 1 point on a share nine times in ten, but another choice of orbitals often changes a share by 10 to 60% of itself, and typically moves a centre by 0.1 eV, or by 0.3 for an early metal's d and 0.7 for a metal's p."}, "notes": ["Our DFT code projects the states on free atoms' orbitals, made orthogonal by Löwdin's method, and our own script averages over energy, so counts and shares are approximate.", "A shell's centre is the mean energy of the middle 80% of its filled states, over all its element's atoms, and its marks are the means around their 10% and 90% points. Its count includes its share of the bonds, so a formally empty shell has one too.", "Energies are from the Fermi level, and states are counted down to −17 eV. A shell may have gaps between its marks, so its centre is a mean and needn't be a level. Weight in a distant band can pull a mark far out, and the centre too.", "Densities of states are of both spins, and are converged to about 5%, except beside narrow peaks and in dips. Those at the Fermi level are averaged over about 0.1 eV, so beside a steep edge they take in its tail.", "The rest of the states lies in shells that aren't named, such as most elements' outer s, or in no orbital, as between the atoms. Most metals' empty p shells aren't projected on, so their neighbours' counts and shares take in part of that weight.", "These states are calculated without spin–orbit coupling, which would split Hf 5d."], "structure": {"cell": {"a": 4.017, "c": 17.539}, "sites": [["Mg", "4e", 0, 0, 0.2504], ["Hf", "2a", 0, 0, 0], ["Al", "2b", 0, 0, 0.5], ["Al", "8g", 0, 0.5, 0.1209]], "relaxed_in": "r²SCAN", "starting_structure": "a calculated one from the Alexandria database"}, "values": {"filled_shells": {"Hf 5d": {"electrons_per_atom": 3.5, "centre_eV": -2.58, "lower_mark_eV": -5.9, "upper_mark_eV": -0.6}, "Al 3p": {"electrons_per_atom": 2.4, "centre_eV": -3.58, "lower_mark_eV": -7.5, "upper_mark_eV": -0.8}}, "states_at_the_fermi_level_per_eV_per_atom": 0.34, "mean_states_per_eV_per_atom_in_ranges_from_the_fermi_level": {"−1.5 to 0 eV": 0.38, "−0.3 to 0 eV": 0.29, "0 to 0.3 eV": 0.37, "0 to 1.5 eV": 0.4}, "shares_at_the_fermi_level_percent": {"Al 3p": 45, "Hf 5d": 21, "the rest": 33}, "states_at_the_fermi_level_per_eV_per_atom_of_its_element": {"Hf 5d": 0.57, "Al 3p": 0.25}}, "ground_state": {"method": "r²SCAN", "program": "our DFT code", "energy_above_hull_meV_per_atom": 46, "magnetic_order": "none"}, "notes_on_the_results": {"notes": ["Within 1.5 eV of the Fermi level the density of states, per eV and atom and averaged over about 0.1 eV, is highest (0.49) at +0.90 eV. Within 1.5 eV of the Fermi level it is lowest (0.29) at −0.20 eV."]}, "run_times": {"this_property": ["Our DFT code, r²SCAN single point with density of states (8 atoms, 9×9×9 k-mesh, 17×17×17 k-mesh for the density of states): 15 s on 16 vCPUs (AMD EPYC)."]}}